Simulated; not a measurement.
{"material": "PdSi on 4H-SiC(0001)", "family": "contacts to silicon carbide", "design": {"semiconductor": "4H-SiC", "face": "(0001)", "contact": "PdSi"}, "name": "PdSi on 4H-SiC(0001)", "semiconductor": "4H-SiC", "semiconductor_face": "(0001)", "contact": "PdSi", "contact_structure": "MnP type", "contact_space_group": "Pnma", "spin": "none, so any magnetic order is left out", "terminating_element": null, "segregated_element": null, "method": "Periodic cells of alternating semiconductor and contact, each with two interfaces and its own orientation of the contact, which takes the strain. The learned potential PET-MAD chose each cell's endings and arrangement. Our DFT code then relaxed all but the semiconductor's middle in r²SCAN (PAW, 480 eV). A barrier joins r²SCAN's Fermi level to the bulk's HSE06 band edges through the electrostatic potential in that middle, with spin–orbit coupling in the valence edge. It is the named face's, and the interface energy is the mean of that face's and the opposite one's. The interface energy is against the bulk semiconductor and the strained contact, whose strain energy is the learned potential's, at the chemical potentials given, which are in the middle of any range that is left free, and against the pure element for any added atoms. That with no reservoir has each cell at the potentials that favour it least, of those that the two crystals allow. A relaxation has settled once its forces are under 0.12 eV/Å and the next step promises under 0.03 eV, or once they are under 0.35 eV/Å and two steps have gained under 0.03 eV.", "check_against_measurements": {"summary": "This method failed its comparison with measurements on such contacts. Against 8 published barriers of cleanly laid or reacted contacts on bare 6H-SiC, it was 0.39 eV off (root mean square), and 0.18 eV too high on average. Seven more, on oxygen-covered 3C-SiC, were 0.71 eV too low. Over all 15, the difference between two contacts was 0.51 eV off, which is worse than the 0.41 eV of predicting none, and had the right sign in only 12 of 23 pairs that differ by 0.2 eV or more. Most compounds, and interface energies, are unchecked. The calculated gaps are 0.11 to 0.14 eV under the measured ones in Hara's thesis (Kyoto University). So these values are this method's, and aren't known to be a real contact's.", "properties": {}}, "notes": ["on this polar face the barrier is rough, as the potential's slope in the semiconductor's middle is followed in a straight line to the face", "every interface is clean and at 0 K; the search lets the outer 3 to 4 Å of each crystal mix, which for a reactive metal can take up most or all of the contact, as that may be only 11 Å thick", "the search is short and can miss the lowest arrangement, and the barriers have no image lowering or band bending", "the k-mesh is shifted to leave out the zone's centre, so states at a band's very edge aren't sampled; a negative barrier means that the Fermi level lies in the band, and its size is rough", "VASP supplied the band edges' small steps from the k-mesh to the true extrema, and the spin–orbit shift", "the search could add or remove outer atoms, so the element that meets the contact needn't be the one that usually ends this face"], "electron_barrier_eV": 1.64, "hole_barrier_eV": 1.5, "hse06_band_gap_eV": 3.14, "interface_energy_J_per_m2": 1.52, "interface_energy_with_no_reservoir_J_per_m2": 1.52, "values_are": "means over the cells", "cells_without_a_result": 0, "barrier_standard_error_eV": 0.19, "barrier_standard_error_is": "from the 0.27 eV by which such a contact's cells usually scatter", "chemical_potentials_against_the_elements_eV": {"Si": -0.36, "C": -0.36, "Pd": -0.67}, "cells": [{"contact_face": "(010)", "contact_strains_percent": [0.4, -4.5], "area_angstrom2": 32.8, "formula": "C36Pd16Si52", "electron_barrier_eV": 1.6, "hole_barrier_eV": 1.53, "interface_energy_J_per_m2": 1.32, "rough_electron_barrier_at_the_opposite_face_eV": 2.29, "k_mesh": [6, 4, 1], "largest_force_eV_per_angstrom": 0.068, "relaxation_settled": true, "thickest_mixed_layer_angstrom": 0.0, "contact_atoms": 32, "contact_atoms_over_3.6_angstrom_from_the_semiconductors": 24, "structure_from_the_learned_potential": {"lattice_angstrom": [[0.0, 5.327, 0.0], [-6.152, 0.0, 0.0], [1.547, 0.712, 37.158]], "species": ["Si", "Si", "Pd", "Pd", "Pd", "Pd", "Si", "Si", "C", "C", "C", "C", "Si", "Si", "Si", "Si", "C", "C", "C", "C", "Si", "Si", "Si", "Si", "C", "C", "C", "C", "Si", "Si", "Si", "Si", "C", "C", "C", "C", "Si", "Si", "Si", "Si", "C", "C", "C", "C", "Si", "Si", "Si", "Si", "C", "C", "C", "C", "Si", "Si", "Si", "Si", "C", "C", "C", "C", "Si", "Si", "Si", "Si", "C", "C", "C", "C", "Si", "Si", "Si", "Si", "C", "C", "C", "C", "Si", "Si", "Si", "Si", "Si", "Si", "Pd", "Pd", "Pd", "Pd", "Si", "Si", "Pd", "Pd", "Si", "Si", "Si", "Si", "Pd", "Pd", "Pd", "Pd", "Si", "Si", "Si", "Si", "Pd", "Pd"], "cartesian_positions_angstrom": [[-2.717, 4.143, -13.984], [-4.973, 1.481, -13.988], [-1.114, 0.659, -13.957], [-0.424, 3.324, -13.961], [-3.462, 0.467, -12.455], [-4.234, 3.13, -12.452], [-1.918, 2.345, -12.236], [-5.774, 5.008, -12.233], [-6.147, 5.307, -10.415], [-1.547, 2.642, -10.417], [-3.083, 0.016, -10.32], [-4.609, 2.679, -10.318], [-1.559, 4.442, -9.832], [-6.134, 1.778, -9.831], [-4.59, 4.43, -9.744], [-3.102, 1.766, -9.744], [-1.535, 4.43, -7.904], [-0.004, 1.766, -7.902], [-4.618, 4.445, -7.845], [-3.072, 1.78, -7.845], [-6.155, 3.543, -7.259], [-1.535, 0.878, -7.259], [-3.073, 3.555, -7.244], [-4.617, 0.892, -7.242], [-6.154, 3.546, -5.353], [-1.535, 0.883, -5.352], [-3.073, 3.555, -5.344], [-4.616, 0.891, -5.343], [-4.615, 4.439, -4.732], [-6.154, 1.774, -4.728], [-1.536, 4.438, -4.728], [-3.074, 1.776, -4.731], [-4.614, 4.44, -2.836], [-6.152, 1.776, -2.836], [-1.538, 4.44, -2.836], [-3.076, 1.776, -2.836], [-3.076, 5.327, -2.205], [-4.614, 2.664, -2.205], [0.0, 0.0, -2.205], [-1.538, 2.664, -2.205], [-3.076, 5.327, -0.312], [-4.614, 2.664, -0.312], [0.0, 0.0, -0.312], [-1.538, 2.664, -0.312], [-4.614, 4.44, 0.312], [-6.152, 1.776, 0.312], [-1.538, 4.44, 0.312], [-3.076, 1.776, 0.312], [-4.614, 4.44, 2.199], [-6.152, 1.776, 2.199], [-1.538, 4.44, 2.199], [-3.076, 1.776, 2.199], [-6.152, 3.552, 2.83], [-1.538, 0.888, 2.83], [-3.076, 3.552, 2.83], [-4.614, 0.888, 2.83], [-6.153, 3.555, 4.727], [-1.538, 0.887, 4.727], [-3.075, 3.551, 4.727], [-4.612, 0.891, 4.727], [-4.612, 4.442, 5.346], [-6.153, 1.779, 5.345], [-1.54, 4.439, 5.354], [-3.072, 1.775, 5.354], [-4.611, 4.444, 7.232], [-6.153, 1.78, 7.232], [-1.544, 4.44, 7.25], [-3.069, 1.775, 7.249], [-4.615, 2.667, 7.857], [-6.149, 5.331, 7.857], [-1.53, 2.665, 7.885], [-3.083, 5.328, 7.885], [-4.614, 2.663, 9.734], [-6.153, 5.327, 9.734], [-1.521, 2.666, 9.81], [-3.094, 5.33, 9.811], [-1.534, 4.461, 10.398], [-3.081, 1.798, 10.399], [-4.643, 4.421, 10.424], [-6.124, 1.758, 10.426], [-1.141, 4.893, 12.69], [-3.451, 2.227, 12.696], [-5.778, 1.426, 12.817], [-4.969, 4.09, 12.821], [-2.652, 3.929, 14.434], [-1.94, 1.264, 14.436], [-0.356, 3.096, 14.396], [-4.237, 0.434, 14.397], [-5.758, 1.351, 16.133], [-4.986, 4.015, 16.132], [-1.212, 4.879, 16.182], [-3.381, 2.215, 16.182], [-0.304, 3.075, 17.893], [-4.29, 0.412, 17.894], [-1.913, 1.283, 17.931], [-2.68, 3.948, 17.933], [-5.753, 1.349, 19.658], [-4.992, 4.013, 19.656], [-1.212, 4.886, 19.694], [-3.381, 2.22, 19.696], [-0.3, 3.086, 21.412], [-4.295, 0.422, 21.414], [-1.901, 1.284, 21.447], [-2.693, 3.949, 21.445]]}, "structure_relaxed_in_r2scan": {"lattice_angstrom": [[0.0, 5.327, 0.0], [-6.152, 0.0, 0.0], [1.548, 0.738, 37.225]], "species": ["Si", "Si", "Pd", "Pd", "Pd", "Pd", "Si", "Si", "C", "C", "C", "C", "Si", "Si", "Si", "Si", "C", "C", "C", "C", "Si", "Si", "Si", "Si", "C", "C", "C", "C", "Si", "Si", "Si", "Si", "C", "C", "C", "C", "Si", "Si", "Si", "Si", "C", "C", "C", "C", "Si", "Si", "Si", "Si", "C", "C", "C", "C", "Si", "Si", "Si", "Si", "C", "C", "C", "C", "Si", "Si", "Si", "Si", "C", "C", "C", "C", "Si", "Si", "Si", "Si", "C", "C", "C", "C", "Si", "Si", "Si", "Si", "Si", "Si", "Pd", "Pd", "Pd", "Pd", "Si", "Si", "Pd", "Pd", "Si", "Si", "Si", "Si", "Pd", "Pd", "Pd", "Pd", "Si", "Si", "Si", "Si", "Pd", "Pd"], "cartesian_positions_angstrom": [[-2.721, 4.17, -13.983], [-4.97, 1.507, -13.982], [-1.094, 0.672, -13.964], [-0.446, 3.335, -13.964], [-3.452, 0.484, -12.453], [-4.238, 3.148, -12.453], [-1.921, 2.35, -12.218], [-5.771, 5.014, -12.218], [-6.145, 5.301, -10.416], [-1.545, 2.638, -10.417], [-3.087, 0.013, -10.321], [-4.603, 2.676, -10.321], [-1.554, 4.435, -9.819], [-6.136, 1.771, -9.819], [-4.596, 4.429, -9.732], [-3.094, 1.765, -9.732], [-1.536, 4.432, -7.903], [-0.002, 1.768, -7.903], [-4.619, 4.444, -7.847], [-3.072, 1.781, -7.847], [-6.157, 3.542, -7.255], [-1.534, 0.879, -7.255], [-3.072, 3.556, -7.24], [-4.618, 0.891, -7.24], [-6.155, 3.545, -5.354], [-1.535, 0.881, -5.354], [-3.073, 3.552, -5.346], [-4.617, 0.888, -5.346], [-4.616, 4.438, -4.729], [-6.154, 1.774, -4.725], [-1.536, 4.438, -4.725], [-3.074, 1.774, -4.729], [-4.614, 4.44, -2.836], [-6.152, 1.776, -2.836], [-1.538, 4.44, -2.836], [-3.076, 1.776, -2.836], [-3.076, 5.327, -2.205], [-4.614, 2.664, -2.205], [0.0, 0.0, -2.205], [-1.538, 2.664, -2.205], [-3.076, 5.327, -0.312], [-4.614, 2.664, -0.312], [0.0, 0.0, -0.312], [-1.538, 2.664, -0.312], [-4.614, 4.44, 0.312], [-6.152, 1.776, 0.312], [-1.538, 4.44, 0.312], [-3.076, 1.776, 0.312], [-4.614, 4.44, 2.199], [-6.152, 1.776, 2.199], [-1.538, 4.44, 2.199], [-3.076, 1.776, 2.199], [-6.152, 3.552, 2.83], [-1.538, 0.888, 2.83], [-3.076, 3.552, 2.83], [-4.614, 0.888, 2.83], [-6.152, 3.549, 4.728], [-1.538, 0.882, 4.728], [-3.075, 3.545, 4.728], [-4.612, 0.885, 4.728], [-4.612, 4.437, 5.345], [-6.152, 1.773, 5.344], [-1.54, 4.435, 5.351], [-3.072, 1.771, 5.351], [-4.611, 4.435, 7.234], [-6.152, 1.772, 7.234], [-1.542, 4.433, 7.25], [-3.069, 1.77, 7.25], [-4.614, 2.66, 7.856], [-6.148, 5.324, 7.855], [-1.529, 2.659, 7.882], [-3.082, 5.322, 7.882], [-4.614, 2.66, 9.739], [-6.147, 5.323, 9.738], [-1.518, 2.664, 9.807], [-3.09, 5.328, 9.807], [-1.532, 4.457, 10.39], [-3.076, 1.794, 10.391], [-4.635, 4.417, 10.418], [-6.125, 1.753, 10.418], [-1.141, 4.898, 12.664], [-3.462, 2.234, 12.665], [-5.78, 1.415, 12.824], [-4.975, 4.079, 12.824], [-2.636, 3.926, 14.401], [-1.965, 1.263, 14.402], [-0.364, 3.082, 14.374], [-4.236, 0.419, 14.373], [-5.741, 1.363, 16.112], [-5.009, 4.027, 16.112], [-1.238, 4.916, 16.175], [-3.36, 2.252, 16.177], [-0.28, 3.056, 17.895], [-4.317, 0.392, 17.894], [-1.939, 1.303, 17.954], [-2.658, 3.966, 17.952], [-5.726, 1.366, 19.681], [-5.022, 4.03, 19.682], [-1.233, 4.934, 19.727], [-3.364, 2.271, 19.728], [-0.281, 3.082, 21.469], [-4.315, 0.419, 21.468], [-1.922, 1.302, 21.488], [-2.673, 3.966, 21.488]]}}, {"contact_face": "(100)", "contact_strains_percent": [2.9, 0.4], "area_angstrom2": 65.5, "formula": "C72Pd32Si104", "electron_barrier_eV": 1.67, "hole_barrier_eV": 1.46, "interface_energy_J_per_m2": 1.71, "rough_electron_barrier_at_the_opposite_face_eV": 1.18, "k_mesh": [4, 4, 1], "largest_force_eV_per_angstrom": 0.117, "relaxation_settled": true, "thickest_mixed_layer_angstrom": 0.0, "contact_atoms": 56, "contact_atoms_over_3.6_angstrom_from_the_semiconductors": 35, "structure_from_the_learned_potential": {"lattice_angstrom": [[6.152, 0.0, 0.0], [0.0, 10.655, 0.0], [-1.824, 0.816, 37.633]], "species": ["Pd", "Pd", "Pd", "Pd", "Pd", "Pd", "Si", "Si", "Si", "Si", "Si", "Si", "Pd", "Pd", "Pd", "Pd", "Pd", "Pd", "Si", "Si", "Si", "Si", "Si", "Si", "Si", "Si", "C", "C", "C", "C", "C", "C", "C", "C", "Si", "Si", "Si", "Si", "Si", "Si", "Si", "Si", "C", "C", "C", "C", "C", "C", "C", "C", "Si", "Si", "Si", "Si", "Si", "Si", "Si", "Si", "C", "C", "C", "C", "C", "C", "C", "C", "Si", "Si", "Si", "Si", "Si", "Si", "Si", "Si", "C", "C", "C", "C", "C", "C", "C", "C", "Si", "Si", "Si", "Si", "Si", "Si", "Si", "Si", "C", "C", "C", "C", "C", "C", "C", "C", "Si", "Si", "Si", "Si", "Si", "Si", "Si", "Si", "C", "C", "C", "C", "C", "C", "C", "C", "Si", "Si", "Si", "Si", "Si", "Si", "Si", "Si", "C", "C", "C", "C", "C", "C", "C", "C", "Si", "Si", "Si", "Si", "Si", "Si", "Si", "Si", "C", "C", "C", "C", "C", "C", "C", "C", "Si", "Si", "Si", "Si", "Si", "Si", "Si", "Si", "C", "C", "C", "C", "C", "C", "C", "C", "Si", "Si", "Si", "Si", "Si", "Si", "Si", "Si", "Pd", "Pd", "Pd", "Pd", "Pd", "Pd", "Pd", "Pd", "Si", "Si", "Si", "Si", "Si", "Si", "Pd", "Pd", "Pd", "Pd", "Pd", "Pd", "Si", "Si", "Si", "Si", "Si", "Si", "Pd", "Pd", "Pd", "Pd", "Pd", "Pd", "Si", "Si", "Si", "Si", "Si", "Si"], "cartesian_positions_angstrom": [[5.795, 10.586, -16.883], [3.375, 5.301, -16.814], [5.725, 3.504, -16.726], [5.704, 7.142, -16.715], [3.423, 1.728, -16.701], [3.384, 8.841, -16.664], [0.894, 5.321, -15.913], [1.113, 1.812, -15.827], [1.06, 8.831, -15.703], [4.284, 10.582, -15.009], [4.025, 3.56, -15.007], [4.028, 6.962, -14.926], [0.475, 0.112, -14.301], [2.468, 5.31, -14.207], [2.848, 1.61, -13.893], [0.145, 6.932, -13.894], [2.802, 8.815, -13.83], [0.186, 3.343, -13.811], [4.728, 8.219, -12.332], [5.779, 5.203, -12.316], [4.476, 2.822, -12.306], [3.49, 10.583, -12.271], [1.102, 8.372, -12.256], [1.925, 3.067, -12.243], [5.866, 10.425, -12.145], [3.403, 5.046, -12.12], [4.578, 7.972, -10.434], [1.481, 8.009, -10.434], [-0.001, 5.298, -10.427], [1.581, 2.683, -10.42], [3.078, 10.633, -10.407], [4.641, 2.637, -10.405], [6.147, 0.005, -10.314], [3.089, 5.332, -10.31], [3.042, 7.116, -9.804], [6.12, 7.084, -9.797], [0.03, 1.787, -9.788], [3.097, 1.762, -9.778], [1.536, 9.773, -9.757], [1.541, 4.449, -9.755], [4.605, 9.749, -9.725], [4.628, 4.419, -9.722], [3.059, 7.115, -7.902], [6.138, 7.096, -7.904], [0.016, 1.784, -7.891], [3.084, 1.77, -7.891], [1.542, 9.764, -7.875], [1.531, 4.438, -7.874], [4.61, 9.756, -7.857], [4.62, 4.43, -7.855], [4.6, 6.218, -7.251], [1.53, 6.217, -7.251], [4.625, 0.889, -7.246], [1.545, 0.887, -7.244], [0.002, 8.87, -7.244], [3.074, 3.547, -7.24], [3.071, 8.876, -7.23], [0.006, 3.548, -7.226], [3.075, 8.877, -5.344], [0.002, 8.875, -5.352], [4.618, 0.888, -5.353], [3.074, 3.55, -5.35], [1.541, 0.887, -5.352], [0.002, 3.55, -5.341], [4.609, 6.217, -5.356], [1.535, 6.217, -5.356], [4.615, 9.766, -4.723], [1.538, 9.766, -4.721], [0.003, 1.774, -4.72], [4.612, 4.439, -4.723], [3.078, 1.774, -4.722], [1.538, 4.44, -4.721], [-0.003, 7.102, -4.723], [3.073, 7.102, -4.721], [4.614, 9.767, -2.836], [1.538, 9.767, -2.836], [0.0, 1.776, -2.836], [4.614, 4.44, -2.836], [3.076, 1.776, -2.836], [1.538, 4.44, -2.836], [0.0, 7.103, -2.836], [3.076, 7.103, -2.836], [0.0, 0.0, -2.205], [3.076, 0.0, -2.205], [1.538, 2.664, -2.205], [0.0, 5.327, -2.205], [4.614, 2.664, -2.205], [3.076, 5.327, -2.205], [1.538, 7.991, -2.205], [4.614, 7.991, -2.205], [0.0, 0.0, -0.312], [3.076, 0.0, -0.312], [1.538, 2.664, -0.312], [0.0, 5.327, -0.312], [4.614, 2.664, -0.312], [3.076, 5.327, -0.312], [1.538, 7.991, -0.312], [4.614, 7.991, -0.312], [4.614, 9.767, 0.312], [1.538, 9.767, 0.312], [0.0, 1.776, 0.312], [4.614, 4.44, 0.312], [3.076, 1.776, 0.312], [1.538, 4.44, 0.312], [0.0, 7.103, 0.312], [3.076, 7.103, 0.312], [4.614, 9.767, 2.199], [1.538, 9.767, 2.199], [0.0, 1.776, 2.199], [4.614, 4.44, 2.199], [3.076, 1.776, 2.199], [1.538, 4.44, 2.199], [0.0, 7.103, 2.199], [3.076, 7.103, 2.199], [3.076, 8.879, 2.83], [0.0, 8.879, 2.83], [4.614, 0.888, 2.83], [3.076, 3.552, 2.83], [1.538, 0.888, 2.83], [0.0, 3.552, 2.83], [4.614, 6.215, 2.83], [1.538, 6.215, 2.83], [3.074, 8.879, 4.723], [-0.002, 8.878, 4.724], [4.618, 0.891, 4.73], [3.079, 3.553, 4.731], [1.541, 0.889, 4.724], [0.002, 3.557, 4.731], [4.611, 6.217, 4.727], [1.536, 6.214, 4.732], [4.611, 9.767, 5.344], [1.537, 9.767, 5.34], [0.008, 1.782, 5.348], [4.614, 4.444, 5.355], [3.077, 1.776, 5.351], [1.543, 4.438, 5.36], [-0.004, 7.102, 5.348], [3.073, 7.104, 5.348], [1.532, 9.769, 7.224], [4.607, 9.768, 7.233], [0.017, 1.788, 7.24], [6.142, 7.101, 7.241], [3.079, 1.773, 7.246], [3.067, 7.109, 7.243], [4.615, 4.446, 7.251], [1.551, 4.438, 7.264], [-0.003, 0.008, 7.844], [4.622, 2.661, 7.856], [1.523, 7.998, 7.857], [4.604, 7.996, 7.862], [3.065, 10.649, 7.865], [0.011, 5.325, 7.874], [3.08, 5.342, 7.89], [1.557, 2.663, 7.907], [6.135, 0.021, 9.719], [4.631, 2.656, 9.742], [1.489, 8.007, 9.753], [3.046, 10.629, 9.772], [4.586, 7.996, 9.778], [0.029, 5.31, 9.782], [3.093, 5.363, 9.811], [1.588, 2.655, 9.858], [4.632, 4.424, 10.372], [4.618, 9.808, 10.394], [6.124, 7.098, 10.406], [1.481, 9.779, 10.411], [6.149, 1.763, 10.436], [3.02, 7.155, 10.432], [3.154, 1.723, 10.453], [1.581, 4.447, 10.492], [4.743, 8.49, 12.468], [4.56, 0.77, 12.532], [-0.003, 6.201, 12.64], [0.713, 2.199, 12.719], [4.666, 3.913, 12.691], [2.26, 7.561, 12.721], [0.901, 9.973, 12.734], [2.048, 4.543, 12.885], [3.023, 2.326, 13.381], [3.863, 6.072, 13.394], [3.094, 9.835, 13.473], [0.156, 8.018, 14.274], [0.136, 4.266, 14.439], [0.043, 0.767, 14.503], [3.982, 7.861, 15.292], [1.508, 6.156, 15.325], [3.885, 0.78, 15.366], [3.934, 4.331, 15.365], [1.578, 2.541, 15.401], [1.589, 9.646, 15.443], [5.349, 9.642, 16.325], [5.359, 2.552, 16.328], [5.362, 6.105, 16.299], [2.298, 7.862, 17.124], [2.276, 0.769, 17.187], [2.273, 4.35, 17.147], [4.619, 7.88, 18.104], [4.659, 0.77, 18.088], [4.629, 4.324, 18.109], [0.837, 9.622, 18.157], [0.847, 2.565, 18.146], [0.825, 6.116, 18.106], [3.178, 9.657, 19.089], [3.197, 2.541, 19.081], [3.19, 6.108, 19.069], [0.092, 7.902, 19.923], [0.165, 0.764, 19.903], [0.119, 4.32, 19.905]]}, "structure_relaxed_in_r2scan": {"lattice_angstrom": [[6.152, 0.0, 0.0], [0.0, 10.655, 0.0], [-1.836, 0.805, 37.644]], "species": ["Pd", "Pd", "Pd", "Pd", "Pd", "Pd", "Si", "Si", "Si", "Si", "Si", "Si", "Pd", "Pd", "Pd", "Pd", "Pd", "Pd", "Si", "Si", "Si", "Si", "Si", "Si", "Si", "Si", "C", "C", "C", "C", "C", "C", "C", "C", "Si", "Si", "Si", "Si", "Si", "Si", "Si", "Si", "C", "C", "C", "C", "C", "C", "C", "C", "Si", "Si", "Si", "Si", "Si", "Si", "Si", "Si", "C", "C", "C", "C", "C", "C", "C", "C", "Si", "Si", "Si", "Si", "Si", "Si", "Si", "Si", "C", "C", "C", "C", "C", "C", "C", "C", "Si", "Si", "Si", "Si", "Si", "Si", "Si", "Si", "C", "C", "C", "C", "C", "C", "C", "C", "Si", "Si", "Si", "Si", "Si", "Si", "Si", "Si", "C", "C", "C", "C", "C", "C", "C", "C", "Si", "Si", "Si", "Si", "Si", "Si", "Si", "Si", "C", "C", "C", "C", "C", "C", "C", "C", "Si", "Si", "Si", "Si", "Si", "Si", "Si", "Si", "C", "C", "C", "C", "C", "C", "C", "C", "Si", "Si", "Si", "Si", "Si", "Si", "Si", "Si", "C", "C", "C", "C", "C", "C", "C", "C", "Si", "Si", "Si", "Si", "Si", "Si", "Si", "Si", "Pd", "Pd", "Pd", "Pd", "Pd", "Pd", "Pd", "Pd", "Si", "Si", "Si", "Si", "Si", "Si", "Pd", "Pd", "Pd", "Pd", "Pd", "Pd", "Si", "Si", "Si", "Si", "Si", "Si", "Pd", "Pd", "Pd", "Pd", "Pd", "Pd", "Si", "Si", "Si", "Si", "Si", "Si"], "cartesian_positions_angstrom": [[5.8, 10.598, -16.877], [3.364, 5.328, -16.833], [5.724, 3.511, -16.732], [5.73, 7.185, -16.707], [3.429, 1.733, -16.671], [3.392, 8.83, -16.654], [0.859, 5.336, -15.896], [1.127, 1.84, -15.833], [1.076, 8.869, -15.681], [4.309, 10.587, -15.013], [4.015, 3.591, -15.023], [4.041, 6.984, -14.938], [0.491, 0.181, -14.282], [2.474, 5.34, -14.226], [2.878, 1.637, -13.862], [0.134, 6.919, -13.876], [2.828, 8.844, -13.832], [0.196, 3.385, -13.803], [4.742, 8.23, -12.346], [5.759, 5.211, -12.305], [4.482, 2.851, -12.325], [3.484, 10.595, -12.256], [1.128, 8.36, -12.272], [1.904, 3.05, -12.243], [5.873, 10.41, -12.147], [3.372, 5.048, -12.128], [4.584, 7.977, -10.437], [1.484, 8.005, -10.435], [-0.006, 5.299, -10.421], [1.582, 2.675, -10.415], [3.077, 10.635, -10.394], [4.634, 2.64, -10.413], [6.148, -0.004, -10.31], [3.078, 5.321, -10.305], [3.044, 7.11, -9.817], [6.119, 7.083, -9.801], [0.025, 1.779, -9.801], [3.099, 1.76, -9.776], [1.534, 9.765, -9.755], [1.534, 4.44, -9.75], [4.606, 9.748, -9.724], [4.623, 4.419, -9.724], [3.059, 7.111, -7.903], [6.137, 7.094, -7.9], [0.014, 1.78, -7.892], [3.085, 1.768, -7.884], [1.543, 9.759, -7.868], [1.528, 4.434, -7.866], [4.608, 9.751, -7.852], [4.619, 4.424, -7.852], [4.599, 6.214, -7.257], [1.53, 6.214, -7.255], [4.625, 0.885, -7.251], [1.542, 0.883, -7.249], [0.001, 8.866, -7.246], [3.072, 3.542, -7.241], [3.069, 8.868, -7.232], [0.004, 3.54, -7.228], [3.074, 8.872, -5.343], [0.001, 8.871, -5.351], [4.618, 0.884, -5.354], [3.074, 3.545, -5.348], [1.54, 0.882, -5.353], [0.0, 3.544, -5.34], [4.608, 6.212, -5.358], [1.534, 6.212, -5.356], [4.614, 9.763, -4.725], [1.538, 9.763, -4.724], [0.003, 1.771, -4.722], [4.612, 4.437, -4.725], [3.077, 1.771, -4.725], [1.537, 4.437, -4.724], [-0.003, 7.099, -4.726], [3.072, 7.099, -4.724], [4.614, 9.767, -2.836], [1.538, 9.767, -2.836], [0.0, 1.776, -2.836], [4.614, 4.44, -2.836], [3.076, 1.776, -2.836], [1.538, 4.44, -2.836], [0.0, 7.103, -2.836], [3.076, 7.103, -2.836], [0.0, 0.0, -2.205], [3.076, 0.0, -2.205], [1.538, 2.664, -2.205], [0.0, 5.327, -2.205], [4.614, 2.664, -2.205], [3.076, 5.327, -2.205], [1.538, 7.991, -2.205], [4.614, 7.991, -2.205], [0.0, 0.0, -0.312], [3.076, 0.0, -0.312], [1.538, 2.664, -0.312], [0.0, 5.327, -0.312], [4.614, 2.664, -0.312], [3.076, 5.327, -0.312], [1.538, 7.991, -0.312], [4.614, 7.991, -0.312], [4.614, 9.767, 0.312], [1.538, 9.767, 0.312], [0.0, 1.776, 0.312], [4.614, 4.44, 0.312], [3.076, 1.776, 0.312], [1.538, 4.44, 0.312], [0.0, 7.103, 0.312], [3.076, 7.103, 0.312], [4.614, 9.767, 2.199], [1.538, 9.767, 2.199], [0.0, 1.776, 2.199], [4.614, 4.44, 2.199], [3.076, 1.776, 2.199], [1.538, 4.44, 2.199], [0.0, 7.103, 2.199], [3.076, 7.103, 2.199], [3.076, 8.879, 2.83], [0.0, 8.879, 2.83], [4.614, 0.888, 2.83], [3.076, 3.552, 2.83], [1.538, 0.888, 2.83], [0.0, 3.552, 2.83], [4.614, 6.215, 2.83], [1.538, 6.215, 2.83], [3.074, 8.876, 4.714], [-0.003, 8.874, 4.717], [4.618, 0.89, 4.725], [3.079, 3.549, 4.727], [1.54, 0.888, 4.718], [0.003, 3.555, 4.726], [4.611, 6.214, 4.719], [1.537, 6.209, 4.726], [4.611, 9.766, 5.344], [1.536, 9.765, 5.338], [0.008, 1.783, 5.352], [4.615, 4.444, 5.356], [3.075, 1.774, 5.355], [1.544, 4.435, 5.366], [-0.004, 7.099, 5.349], [3.073, 7.103, 5.348], [1.531, 9.766, 7.21], [4.609, 9.766, 7.224], [0.016, 1.788, 7.237], [6.142, 7.096, 7.233], [3.079, 1.768, 7.244], [3.067, 7.108, 7.23], [4.618, 4.446, 7.244], [1.553, 4.432, 7.266], [-0.001, 0.007, 7.842], [4.621, 2.664, 7.861], [1.522, 7.998, 7.856], [4.603, 7.994, 7.859], [3.064, 10.641, 7.865], [0.014, 5.323, 7.884], [3.085, 5.345, 7.896], [1.557, 2.654, 7.916], [6.15, 0.019, 9.706], [4.63, 2.662, 9.737], [1.492, 8.007, 9.735], [3.058, 10.618, 9.757], [4.587, 7.995, 9.758], [0.03, 5.305, 9.79], [3.099, 5.361, 9.801], [1.586, 2.638, 9.865], [4.63, 4.426, 10.397], [4.637, 9.807, 10.386], [6.126, 7.104, 10.399], [1.496, 9.769, 10.417], [6.127, 1.751, 10.452], [3.021, 7.152, 10.434], [3.162, 1.708, 10.436], [1.589, 4.434, 10.486], [4.738, 8.527, 12.449], [4.504, 0.816, 12.531], [-0.041, 6.24, 12.675], [0.733, 2.191, 12.713], [4.663, 3.94, 12.715], [2.256, 7.546, 12.736], [0.924, 9.979, 12.739], [2.023, 4.56, 12.873], [3.034, 2.374, 13.471], [3.831, 6.077, 13.497], [3.096, 9.834, 13.512], [0.173, 8.049, 14.246], [0.149, 4.271, 14.425], [0.038, 0.754, 14.467], [3.995, 7.881, 15.285], [1.498, 6.156, 15.328], [3.904, 0.785, 15.383], [3.942, 4.251, 15.374], [1.545, 2.512, 15.418], [1.571, 9.658, 15.451], [5.341, 9.639, 16.355], [5.356, 2.536, 16.366], [5.345, 6.104, 16.299], [2.289, 7.871, 17.112], [2.281, 0.772, 17.216], [2.276, 4.344, 17.14], [4.625, 7.876, 18.091], [4.662, 0.769, 18.097], [4.625, 4.34, 18.096], [0.837, 9.64, 18.154], [0.852, 2.572, 18.159], [0.831, 6.095, 18.096], [3.18, 9.65, 19.108], [3.207, 2.549, 19.122], [3.195, 6.121, 19.086], [0.087, 7.91, 19.903], [0.176, 0.752, 19.907], [0.115, 4.323, 19.9]]}}], "run_times": ["structure search with the learned potential PET-MAD, 2 runs (104 to 208 atoms): 607 to 1,124 s each on 16 vCPUs (AMD EPYC).", "r²SCAN relaxation in our DFT code, 2 runs (104 to 208 atoms): 93 to 196 s each on 16 vCPUs (AMD EPYC, Intel Xeon).", "r²SCAN single point in our DFT code (104 atoms): 150 s on 16 vCPUs (AMD EPYC).", "r²SCAN single point in our DFT code (208 atoms): 199 s on 16 vCPUs (AMD EPYC)."]}